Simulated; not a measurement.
{"formula": "Ca2BiVO6", "space_group": "Cmc2_1", "property": "point defect", "of": {"defect": "Sn on Bi's site"}, "method": {"name": "r²SCAN supercell at one k-point, searched from several starting structures in PBEsol, relaxed in VASP, given its energies by single points in our DFT code, corrected for its size, and set against HSE06's band edges", "program": "VASP 6.6.1 for the supercells' structures, with our DFT code for their energies, our DFT code for the band edges and the permittivity, and pydefect 0.10.1 for the correction", "known_error": "Twenty donors' levels were 0.15 eV from measured ones on average, but the seven deeper than 0.1 eV were 0.4 off and the worst 1.4; formation energies were 0.5 eV off for Schottky and Frenkel pairs, nearly all in halides, and a like calculation of neutral oxygen vacancies was 0.8 eV off. All those tests but the oxygen vacancies' had VASP's energies for the supercells, and not our DFT code's. The cells weren't relaxed again in our DFT code, which would usually change the energies only slightly. A capture's relaxation and emission peak are more sensitive to that."}, "notes": ["Charges from +1 to −1 were calculated, in a supercell of 80 atoms whose images lie 10.5 Å apart. There, at one mean-value k-point, away from Γ, VASP relaxed nine defect structures with PBEsol, and then, with r²SCAN, the best at each charge that the defect held. A relaxation stops, often at its first step in the second functional, once it is predicted to gain under 4 meV more in the first or 8 meV in the second, and that gain is counted. One that runs out of steps may have up to 50 meV left. The size correction (after Kumagai and Oba) uses a static permittivity of 9.9 to 15.7 by axis."], "caution": "Some of these results are doubtful; see the notes after them.", "structure": {"cell": {"a": 8.877, "b": 11.937, "c": 5.545}, "sites": [["Ca", "8b", 0.1965, 0.1064, 0], ["Bi", "4a", 0, 0.4099, 0.0139], ["V", "4a", 0, 0.1836, 0.4523], ["O", "4a", 0, 0.0534, 0.3216], ["O", "4a", 0, 0.1825, 0.7621], ["O", "8b", 0.1525, 0.496, 0.7532], ["O", "8b", 0.1559, 0.2475, 0.3343]], "relaxed_in": "r²SCAN", "starting_structure": "a calculated one from the Materials Project"}, "values": {"host_band_gap_eV": 4.2, "stable_charges": [1, 0, -1], "transition_levels": [{"charges": "+1/0", "above_valence_band_eV": 2.06, "below_conduction_band_eV": 2.15}, {"charges": "0/-1", "above_valence_band_eV": 2.2, "below_conduction_band_eV": 2.0}], "formation_energy_with_fermi_level_at_valence_band_top_eV": {"+1": -0.79, "0": 1.27, "-1": 3.47}, "formation_energy_with_fermi_level_in_mid_gap_eV": 1.27, "growth_for_these_energies": {"favours_the_defect": "most", "chemical_potentials_from_elements_at_0_K_eV": {"Sn": -0.85, "Bi": 0.0}, "in_equilibrium_with": ["elemental Bi", "solid Ca₁₀V₆O₂₅ from the Materials Project", "solid CaSnO₃ from the Materials Project", "solid Ca₂V₂O₇ from the Materials Project"]}, "unpaired_electrons": {"+1": 0, "0": 1, "-1": 0}, "capture_of_a_carrier": {"charge_before": -1, "captures": "hole", "zero_phonon_line_eV": 2.2, "relaxation_energy_eV": 0.96, "mean_phonon_energy_meV": 51, "huang_rhys_factor": 18.8, "classical_barrier_to_nonradiative_capture_eV": 0.4, "emission_peak_if_radiative_eV": 1.24, "emission_width_at_300_K_eV": 0.6}}, "ground_state": {"method": "r²SCAN", "program": "our DFT code", "energy_above_hull_meV_per_atom": 0, "magnetic_order": "none"}, "notes_on_the_results": {"notes": ["Aligned by the mean electrostatic potential, HSE06's valence-band top lies 0.43 eV below r²SCAN's, and its conduction-band bottom 0.55 eV above r²SCAN's, whose gap is 3.22 eV with the supercell's settings. These values leave out spin–orbit coupling, which hardly changes the ground state's gap. Unless it is said below, a deep level stays put while those edges move, so its depth changes by that edge's shift.", "The formation energies and levels are from single points in our DFT code with r²SCAN, at the same k-point, on the structures that VASP relaxed: the perfect cell's and the defect's at charges of +1, 0 and −1. The elements' energies are our DFT code's too, as the chemical potentials are. The structures, the spins, the orbitals that decide which states count and the relaxation that follows a capture are VASP's. So are r²SCAN's own gap and band edges above, and the energy by which the perfect crystal traps a carrier, which therefore compares only roughly with the energies here.", "At a charge of −1, it has 4 O at 2.23 Å, where Bi had 4 O at 2.20 to 2.23 Å. At a charge of 0, with one unpaired electron and 47% of the atoms' spin on one Sn, it has 4 O at 2.10 Å, where Bi had 4 O at 2.20 to 2.23 Å. At a charge of +1, it has 5 O at 2.02 to 2.10 Å, where Bi had 4 O at 2.20 to 2.23 Å, and lies 0.4 Å off the site, and one O atom has moved 0.9 Å towards the defect's site.", "At a charge of −1 the defect can capture a hole from the valence-band top, which frees 2.20 eV. The atoms then move, by 2.6 amu^½ Å in mass-weighted distance, and give 0.96 eV to phonons, so the emission peaks at 1.24 eV. Of that relaxation, 0.32 eV is the correction for the cell's size, mostly for the ions' polarisation beyond it. The motion and its forces are only those within the cell. By the forces that set off that motion, the phonons' mean energy is 51 meV, and so the Huang–Rhys factor is 19. That makes the band 0.52 eV wide at half its height in the cold, and 0.60 eV at 300 K. The two states' parabolas cross 0.40 eV up, which is the classical barrier to capture without light. Any error in HSE06's gap passes into these energies. Stiff modes rule the phonons' mean energy, so the Huang–Rhys factor is a lower bound. The hole is taken from its band's edge, though by this method it first traps itself in this crystal, by 0.37 eV, which would lower the zero-phonon line by as much. In our tests in GaN, this method's emission peaks were 0.15 to 0.9 eV too low.", "O₂ is taken as no richer than at 1000 K and 1 bar, and all else is at 0 K. With the Fermi level less than 0.79 eV above the valence-band top, or less than 0.73 eV below the conduction-band bottom, its energy is below zero, so it would form until it had pushed the Fermi level back.", "The charge 0 is stable by only 0.07 eV, which is within this method's error, so it may not be stable at all. Only the nearest neighbours are listed, so longer bonds may be left out. In such a compound of Bi and V, HSE06's gap may be too wide as well as too narrow, and the levels' depths err with it. The edges' error also passes into the formation energies of charged states, and of those with a shallow or localised carrier.", "The remaining notes are on the crystal's structure and ground state.", "Without spin–orbit coupling, a wide gap in r²SCAN of an oxide of Bi is typically within about 10% of the measured edge of absorption."]}, "run_times": {"this_property": ["Our DFT code, r²SCAN single point, 5 runs: from 10 s (20 atoms, 36 k-points) to 2.0 min (80 atoms, 1 k-point, spin-polarised) on 4 vCPUs, summing to 4.7 min.", "Our DFT code, HSE06 single point with band energies (20 atoms, 36 k-points, bands at 4 k-points): 1.8 min on 16 vCPUs (AMD EPYC).", "Our DFT code, r²SCAN single point with band energies (20 atoms, 64 k-points, bands at 4 k-points): 21 s on 4 vCPUs (Intel Xeon 6975P-C).", "Our DFT code, r²SCAN DFPT Γ-point phonons, permittivity and Born charges with their ground state (20 atoms, 36 k-points, further k-points of its own for the field's response): 6 s on one H100 GPU.", "pydefect, finite-size charge corrections, 9 runs: 2 to 3 s each on 4 vCPUs (AMD EPYC), summing to 24 s.", "Its runs, timed or not, include those on the perfect crystal, and any on an element, but not those behind its hull of competing phases."]}}